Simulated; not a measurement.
{"formula": "ZnGa3", "space_group": "P4/mmm", "property": "optical response and colour of a metal", "method": {"name": "r²SCAN", "program": "dft", "known_error": "In our tests on 21 metals, its reflectance near 633 nm missed the measured one by 4 percentage points in the median, but by 19 to 28 in copper, TiN and AuAl₂, and in an earlier test by 38 in VN."}, "notes": ["The spectrum is that of independent particles, without local fields or spin–orbit coupling. The free electrons' damping isn't calculated, but taken as 0.1 eV. The transitions between bands are smeared by 0.1 eV, and their lifetimes, which would smooth peaks and dips, are left out.", "A reflectance is a flat surface's at normal incidence, and the colour is that of its mirror reflection in daylight. They and ε are means over polarisations. The film is free-standing and has that mean ε, and the sunlight is AM1.5G. The sphere is far smaller than the wavelength, and a value for a range is a mean over photon energy.", "The lowest plasmon is taken as the first energy at which ε₁ rises through zero with an ε₂ under 2, or under 5 if that zero is sharp. The strongest peak of energy loss can lie far higher. Over 8 eV ε₁ often grazes zero, so the plasmon can be many eV wide, and another zero could have counted. Its energy hasn't been tested against measurement."], "caution": "The crystal's structure or ground state is in some doubt; see the notes after the results.", "structure": {"cell": {"a": 5.158, "c": 2.614}, "sites": [["Zn", "1a", 0, 0, 0], ["Ga", "1c", 0.5, 0.5, 0], ["Ga", "2e", 0, 0.5, 0.5]], "relaxed_in": "r²SCAN", "starting_structure": "a calculated one from the Alexandria database"}, "values": {"unscreened_plasma_energy_of_free_electrons_eV": 11.99, "least_unscreened_plasma_energy_over_polarisations_eV": 11.49, "polarisation_of_plasmon_and_onset": "along c", "lowest_plasmon_eV": 13.53, "interband_onset_eV": null, "reflectance_percent": {"450 nm": 90, "550 nm": 88, "633 nm": 89, "650 nm": 89}, "permittivity_at_633_nm": {"ε1": -44, "ε2": 18}, "interband_ε2": {"0.5 eV": 96, "0.75 eV": 58, "1 eV": 44, "1.25 eV": 28, "1.5 eV": 20, "2 eV": 16, "3 eV": 5.7, "5 eV": 1.1}, "plasmonic_quality_−ε1/ε2_at_633_nm": 2.4, "colour_CIELAB": {"L*": 95, "a*": 0, "b*": -1, "C*": 1}, "sunlight_absorbed_by_an_opaque_piece_percent": 9, "daylight_through_a_10_nm_film_percent": 10, "width_of_hyperbolic_range_eV": 0.0, "absorption_of_a_small_sphere_in_water_um2_per_um3": {"400 to 700 nm": 3.2, "700 to 1350 nm": 0.71}, "mean_interband_ε2_from_800_to_2500_nm": 46}, "ground_state": {"method": "r²SCAN", "program": "dft", "energy_above_hull_meV_per_atom": 149, "magnetic_order": "none"}, "notes_on_the_results": {"notes": ["The free electrons' plasma energy is 11.99 eV (11.5 across c and 12.9 along c). The plasmon is given for light polarised along c, where the crystal conducts best. With the transitions between bands, the lowest plasmon lies at 13.53 eV, where that polarisation's ε₁ rises through zero and ε₂, with the free electrons' part, is 0.17.", "For light polarised along c, the ε₂ of the transitions between bands is already over 1 at 0.3 eV, the lowest energy that is looked at, so no onset is given. But it falls under 1 higher up. Counting only energies below 5 eV, it stays there longest from 4.10 eV, and that stretch lasts up to 20 eV, as far as is looked. A clear window, in which it stays under 1 just above the plasmon, is looked for only where the plasmon lies under 5 eV.", "At 633 nm, by axis, ε is −36 + 22i across c and −60 + 9.6i along c. Depending on the polarisation, it reflects 85% across c and 96% along c, a contrast of 11 points.", "The absorption of a small sphere of it in water has no strong, clear peak between 0.5 and 5 eV, but rises to 38 μm² per μm³ by 5 eV. The sphere's plasmon needs ε₁ near −3.5 and a small ε₂.", "The remaining notes are on the crystal's structure and ground state.", "The crystal's relaxation began in space group Pmm2 with 4 atoms in the primitive cell, and ended within 0.03 Å of the higher symmetry of space group P4/mmm.", "Another structure of this formula, one from the Materials Project in space group Pm-3m, lies 20 meV per atom below the crystal."]}, "run_times": {"this_property": ["r²SCAN single point with independent-particle optics (4 atoms, 792 k-points, 396-point k-mesh for the optics, 49 bands, k·p interpolation between the k-points): 60 s on 4 vCPUs (Intel Xeon)."]}}